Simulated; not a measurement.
{"formula": "TaS2", "space_group": "P6_3/mmc", "property": "dilute substitutional solute", "of": {"solute": "C", "on_the_site_of": "S"}, "method": {"name": "r²SCAN+rVV10 supercell, relaxed in a fixed cell and corrected for its strain", "program": "dft", "known_error": "In pure non-magnetic metals, plain r²SCAN missed 22 measured heats of solution by 0.13 eV on average and up to 0.5, 32 changes of volume by 0.6 Å³ and up to 3.8, with transition metals' the worst, and 18 bindings with a vacancy by 0.07 eV and up to 0.2, and all three heats at saturation were 0.3 to 0.7 eV too high; no compound was checked; no magnet was checked in this functional."}, "notes": ["One atom of C took the place of one of S in a ferromagnetic supercell of 54 atoms that repeats every 10.0 Å, and the atoms were relaxed in the fixed cell.", "The values leave out spin–orbit coupling.", "The remaining notes are on the crystal's structure and ground state.", "The magnetic orders were compared without spin–orbit coupling, which is strong on Ta, and can change which is lowest."], "caution": "The crystal's structure or ground state is in some doubt; see the notes after the results.", "structure": {"cell": {"a": 3.328, "c": 12.2}, "sites": [["Ta", "2b", 0, 0, 0.25], ["S", "4f", "1/3", "2/3", 0.1226]], "relaxed_in": "r²SCAN+rVV10", "starting_structure": "a measured one from the Crystallography Open Database"}, "values": {"replaces": "S", "heat_of_solution_from_its_element_eV": 2.34, "chemical_potential_of_the_replaced_atom_for_that_heat_from_its_element_eV": -0.52, "heat_of_solution_at_saturation_eV": 2.34, "change_of_volume_Å3_per_solute_atom": 1.3}, "ground_state": {"method": "r²SCAN+rVV10", "program": "dft", "energy_above_hull_meV_per_atom": 0, "magnetic_order": "ferromagnetic", "kind_of_order_is_decided_in_this_method": false}, "notes_on_the_results": {"notes": ["Its heat of solution on S is 2.34 eV, counted from graphite (space group P6_3/mmc). That is for the growth of the host that favours the solute most, with a chemical potential, counted from the element at 0 K, of −0.52 eV for S, in equilibrium with solid Ta₂₇S₅₀ from the Materials Project. None of the compounds of C that were calculated would form first in that growth, so the heat at saturation is the same. The higher the heat at saturation, the less dissolves there. The other elements' sites weren't calculated, and may be cheaper.", "Relaxing moves the nearest atoms: 3 Ta by 0.11 Å outwards. The C ends 1.20 Å off the site, and as nearest neighbours has 1 S at 1.89 Å and 3 Ta at 2.08 Å. By the cell's stress and the host's bulk modulus, each atom of C would swell the crystal by 1.3 Å³, or 7% of a mean atom's volume. The C has next to no moment. It changes the crystal's net moment by −4.43 μB.", "No site between the atoms was calculated. The cell was relaxed again after the C had been pushed 0.3 Å off its place, so that no symmetry could hold it. That gained no more than 0.02 eV. A lower form may still have been missed. Zero-point motion and the entropy of vibrations are left out.", "The remaining notes are on the crystal's structure and ground state.", "The magnetic order is undecided, since the lowest states are too close to rank with confidence. DFT often gives a metal weak moments that the real one lacks, so this one's may not be real.", "Spin–orbit coupling takes the ground state's largest spin moment from 0.31 to 0.17 μB."]}, "run_times": {"this_property": ["Choice of a supercell: 3 s on 16 vCPUs (AMD EPYC).", "r²SCAN+rVV10 single point, 4 runs (spin-polarised): from 6 s (6 atoms, 1,620 k-points) to 2.9 min (54 atoms, 180 k-points) on 16 vCPUs (AMD EPYC), summing to 3.3 min.", "r²SCAN+rVV10 relaxation in a fixed cell, 3 runs (54 atoms, 3×3×3 k-mesh, spin-polarised): from 60 s (4 steps) to 3.1 min (7 steps) on 16 vCPUs (AMD EPYC), summing to 7.1 min.", "Together these used 2.8 vCPU-hours.", "Its runs, timed or not, include those on the perfect crystal, but not any shared ones behind its elements' energies and its competing phases."]}}